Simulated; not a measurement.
{"formula": "SrCu(OH)4·H2O", "space_group": "P2/c", "property": "surface energy and band edges", "of": {"face": "(1 1 -1)", "terminations": ["H (out of OH2), with H at 0.14 Å, OH (out of OH2) at 0.58 Å and O at 0.81 Å beneath it as cut", "H (out of OH2), with H at 0.14 Å, Cu at 0.30 Å, OH (out of OH2) at 0.58 Å and O at 0.80 Å beneath it as cut"]}, "method": {"name": "r²SCAN on a slab", "program": "dft"}, "notes": ["The cut isn't flat, but goes round some atoms.", "The slab's two sides differ, so its energy and stress are their means, and any pair of numbers is in the order of the terminations.", "The slab is bare and stoichiometric. A learned potential (PET-OMat) chose its cut.", "The remaining notes are on the crystal's structure and ground state.", "r²SCAN can choose the wrong magnetic order, or give one to a crystal that really has none."], "caution": "Some of these results are doubtful; see the notes after them.", "values": {"mean_surface_energy_J_per_m2": null, "ionisation_energy_eV": null, "electron_affinity_eV": null}, "structure": {"cell": {"a": 5.37, "b": 6.215, "c": 7.922, "beta": 107.97}, "sites": [["Sr", "2e", 0, 0.4514, 0.25], ["Cu", "2a", 0, 0, 0], ["O", "2f", 0.5, 0.6148, 0.25], ["O", "4g", 0.154, 0.2791, 0.0031], ["O", "4g", 0.2818, 0.1539, 0.4445], ["H", "4g", 0.3418, 0.2678, 0.0313], ["H", "4g", 0.3703, 0.0477, 0.3952], ["H", "4g", 0.4329, 0.2905, 0.646]], "relaxed_in": "r²SCAN", "starting_structure": "a calculated one from the Materials Project", "slab": {"atoms": 260, "thickness_A": 19.5, "surface_cell": {"a": 10.07, "b": 12.82, "gamma": 90.9}}}, "ground_state": {"method": "r²SCAN", "program": "dft", "energy_above_hull_meV_per_atom": 8, "magnetic_order": "antiferromagnetic"}, "notes_on_the_results": {"notes": ["As cut, the slab has an electric field inside, from a polar cut or from charge that passes between its sides, and it wasn't relaxed. Another termination of this face needn't have one. Such a field tilts a slab's levels, and makes its energy depend on its thickness. So its figures are unreliable, and none is given as a value.", "The cut breaks 6.2 Sr–O (2.55 to 2.87 Å) and 3.1 Cu–O (1.92 to 1.95 Å) bonds per nm², besides 9.3 H···O (2.09 to 2.28 Å) hydrogen bonds, for the two new faces together.", "The remaining notes are on the crystal's structure and ground state.", "Without a U, the gap in r²SCAN of a compound with moments on an open d shell can be several times too narrow."], "on_the_method": {"known_error": "None applies, since it gives no value."}}, "run_times": {"this_property": ["The learned potential PET-OMat, first guess at the structure, which DFT may not use (52 atoms): 11 s on 4 vCPUs (AMD EPYC).", "The learned potential PET-OMat, screening and relaxations of candidate slabs, 8 runs: from 10 s (at most 96 atoms) to 22 min (at most 200 atoms, 9 faces) on 16 vCPUs, summing to 56 min.", "r²SCAN single point, 22 runs (spin-polarised): from 13 s (52 atoms, 28 k-points) to 10 min (208 atoms, 10 k-points, cell with vacuum) on 16 vCPUs (Intel Xeon), summing to 72 min.", "r²SCAN single point (260 atoms, 30 k-points, spin-polarised, cell with vacuum): 23 min on 32 vCPUs (Intel Xeon).", "r²SCAN relaxation in a fixed cell, 9 runs (spin-polarised, cell with vacuum): from 49 s (52 atoms, 9 k-points, 6 steps) to 15 min (208 atoms, 8 k-points, 6 steps) on 16 vCPUs, summing to 48 min.", "r²SCAN single point with band energies, 5 runs (spin-polarised): from 17 s (52 atoms, 18 k-points, bands at 1 k-point) to 20 min (208 atoms, 10 k-points, bands at 17 k-points, cell with vacuum) on 16 vCPUs (Intel Xeon), summing to 48 min.", "HSE06 single point with band energies (52 atoms, 18 k-points, bands at 2 k-points, spin-polarised): 92 s on 16 vCPUs (Intel Xeon).", "HSE06 single point, 4 runs (spin-polarised, cell with vacuum): from 60 s (52 atoms, 4 k-points) to 12 min (156 atoms, 3 k-points) on 16 vCPUs (Intel Xeon), summing to 25 min.", "Together these used 79 vCPU-hours.", "These runs were for 6 cuts of its faces together."]}}